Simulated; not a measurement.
{"formula": "CsNaRuF6", "space_group": "P312", "property": "refractive index and optical absorption", "method": {"name": "r²SCAN by independent particles, moved to HSE06's gap, without excitons, local fields, phonons or spin–orbit coupling", "program": "dft", "known_error": "We have no test on magnets, and in our tests on 54 other crystals with direct gaps over 1.2 eV, it missed the refractive index measured below the gap by 3% on average."}, "notes": ["The onsets share the error of HSE06's gap. In our one test on a magnet of a 4d or 5d metal HSE06's gap was about 2 eV wider than the measured one, and in 44 magnetic insulators of 3d metals it missed by 0.7 eV on average.", "The remaining notes are on the crystal's structure and ground state.", "r²SCAN can choose the wrong magnetic order, or give one to a crystal that really has none."], "caution": "Some of these results are doubtful; see the notes after them.", "structure": {"cell": {"a": 5.753, "c": 6.276}, "sites": [["Cs", "1a", 0, 0, 0], ["Na", "1d", "1/3", "2/3", 0.5], ["Ru", "1f", "2/3", "1/3", 0.5], ["F", "6l", 0.3962, 0.0469, 0.671]], "relaxed_in": "r²SCAN", "starting_structure": "a calculated one from the Alexandria database"}, "values": {"refractive_index_at_long_wavelengths": 1.47, "electronic_permittivity": 2.16, "refractive_index_at_589_nm": 1.49, "refractive_index_at_589_nm_by_polarisation": {"across c": 1.49, "along c": 1.48}, "birefringence_at_long_wavelengths": 0.006, "birefringence_at_589_nm": 0.009, "abbe_number": null, "onset_of_direct_absorption_at_1_per_μm_eV": 2.53, "onset_above_band_gap_eV": 0.02, "onset_of_direct_absorption_at_10_per_μm_eV": 6.5, "direct_absorption_at_589_nm_per_μm": 0, "efficiency_of_an_ideal_solar_cell_0.5_μm_thick_by_direct_absorption_percent": 1.9}, "ground_state": {"method": "r²SCAN", "program": "dft", "energy_above_hull_meV_per_atom": 29, "magnetic_order": "ferromagnetic", "kind_of_order_is_decided_in_this_method": false}, "notes_on_the_results": {"notes": ["Every transition is moved up by 1.84 eV, which makes the least direct gap 2.53 eV, as in HSE06. That is also its band gap, to within 0.02 eV.", "The transition across r²SCAN's least direct gap, at M, is forbidden or nearly so: its Kane energy 2|p|²/m is under 0.01 eV. No transition at that point up to 3.0 eV higher has a mean Kane energy of 1 eV.", "Some polarisation reaches 1 per μm at 2.53 eV, but from 2.63 to 6.00 eV none does, and only at 6.03 eV do they all. By axis, it is first reached at 2.53 eV across c and 6.00 eV along c. In between, the strongest absorption falls back to 0.00 per μm, at 2.81 eV.", "Up to 10 eV, the mean ε₂, smoothed by 0.1 eV, has peaks of 3.3 at 6.7 eV, 0.47 at 7.7 eV, 2.4 at 8.8 eV and 4.1 at 9.6 eV.", "The mean index rises by 0.0331 from 656 to 486 nm, for an Abbe number of 14.7, which doesn't count, since the crystal absorbs at or near those wavelengths.", "Sunlight (AM1.5G) offers 6.1 mA/cm² above the band gap of 2.51 eV, of which a film 500 nm thick on a mirror, with no reflection at its front, absorbs 0.9. With only the radiative loss of a perfect absorber with that gap, a film's efficiency would be 1.9%. That is as uncertain as the absorption near the edge.", "The shift exceeds the gap that it corrects, so the strength of the absorption near the edge is uncertain. Where that absorption is strong, the index is uncertain too, even at long wavelengths. In a magnet one shift for all transitions is crude, and those within an ion's own shell, which colour many such crystals, are missing.", "A weaker band lies below the main absorption, and the onset at 1 per μm may be either's.", "The remaining notes are on the crystal's structure and ground state.", "The magnetic order is undecided, since the lowest states are too close to rank with confidence.", "Without a U, the gap in r²SCAN of a compound with moments on an open d shell can be several times too narrow.", "The ground state leaves out spin–orbit coupling, which is strong on Ru, and can change or remove the moments, and with them the order and any gap."]}, "run_times": {"this_property": ["HSE06 single point with band energies (9 atoms, 4×4×4 k-mesh, bands at 5 k-points, spin-polarised): 25 s on 16 vCPUs (AMD EPYC).", "r²SCAN single point with independent-particle optics, 2 runs (9 atoms, 294 k-points, spin-polarised): 2.2 min (1 k-point for the optics, 19 empty bands) and 28 min (41 empty bands, k·p interpolation between the k-points) on 4 vCPUs (Intel Xeon).", "Together these used 2.1 vCPU-hours."]}}